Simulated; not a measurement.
{"formula": "MgPd14Au", "space_group": "Amm2", "property": "plasma frequency and Fermi velocity", "method": {"name": "r²SCAN", "program": "The DFT code and BoltzTraP2 26.3.1", "known_error": "In our tests on 28 metals, its plasma frequencies missed the measured ones by 13% in the median and were mostly too high, most of all in the magnets Fe and FeSn, at 1.7 and 2.6 times the measured."}, "notes": ["BoltzTraP2 interpolated the bands from 7515 irreducible k-points. The sums over the Fermi surface are at 300 K, without spin–orbit coupling. The plasma frequency is Drude's, unscreened. All electrons are taken to have one mean free path λ, which isn't calculated. Correlations that make electrons heavier are left out.", "These are the figures of the magnetic order that is given, and can change much with that order."], "caution": "The crystal's structure or ground state is in some doubt; see the notes after the results.", "values": {"plasma_frequency_eV": 4.39, "rms_fermi_velocity_1e5_m_per_s": 3.25, "resistivity_times_mean_free_path_1e-16_ohm_m2": 10.4, "lowest_plasma_frequency_eV": 3.56, "highest_plasma_frequency_eV": 4.76, "resistivity_times_mean_free_path_along_best_axis_1e-16_ohm_m2": 8.89, "resistivity_times_mean_free_path_along_worst_axis_1e-16_ohm_m2": 14.1, "spin_polarisation_of_current_percent": 13}, "structure": {"cell": {"a": 9.137, "b": 5.538, "c": 9.592}, "sites": [["Mg", "2a", 0, 0, 0], ["Pd", "2b", 0.5, 0, 0.1678], ["Pd", "2b", 0.5, 0, 0.6676], ["Pd", "4c", 0.2494, 0, 0.8341], ["Pd", "4c", 0.251, 0, 0.333], ["Pd", "4d", 0, 0.2494, 0.2497], ["Pd", "4e", 0.5, 0.2497, 0.9175], ["Pd", "8f", 0.2507, 0.2485, 0.0838], ["Au", "2a", 0, 0, 0.4995]], "relaxed_in": "r²SCAN", "starting_structure": "a calculated one from the Alexandria database"}, "ground_state": {"method": "r²SCAN", "program": "dft", "energy_above_hull_meV_per_atom": 19, "magnetic_order": "ferromagnetic", "kind_of_order_is_decided_in_this_method": false}, "notes_on_the_results": {"notes": ["The plasma frequency is 4.76 eV along c, 4.75 along b and 3.56 along a, with a root mean square of 4.39.", "The resistivity times λ is 8.89 × 10⁻¹⁶ Ω m² along b, 9.44 along c and 14.1 along a, with a harmonic mean of 10.4.", "The mean plasma frequency is 3.30 eV for the majority spin and 2.90 eV for the minority spin, which add in squares. In these sums the two spins have 0.16 and 0.91 states per eV and atom, with root-mean-square velocities of 6.32 and 2.32 × 10⁵ m/s. With one relaxation time, the current's spin polarisation is 13%, in favour of the majority spin.", "The remaining notes are on the crystal's structure and ground state.", "The magnetic order is undecided, since the lowest states are too close to rank with confidence. DFT often gives a metal weak moments that the real one lacks, so this one's may not be real."]}, "run_times": {"this_property": ["r²SCAN single point with band energies, 57 runs (16 atoms, 960 k-points, spin-polarised): from 1.8 min (bands at 160 k-points) to 6.5 min (bands at 268 k-points) on 16 vCPUs, summing to 4.2 h.", "BoltzTraP2, band interpolation and Boltzmann transport, 5 runs (16 atoms, 44 bands): from 18 s (65 irreducible k-points) to 81 s (2,778 irreducible k-points) on 4 vCPUs, summing to 3.0 min.", "BoltzTraP2, band interpolation and Boltzmann transport (16 atoms, 44 bands, 7,515 irreducible k-points): 4.3 min on 32 vCPUs (AMD EPYC).", "Together these used 69 vCPU-hours."]}}